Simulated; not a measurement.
{"film": "Ru", "face": "Ru(0001)", "precursor": "Ru(chd)(CO)3", "co_reactants": ["CH3CH2OH"], "abbreviations": {"chd": "1,3-cyclohexadiene, C6H8", "C6H6": "benzene, C6H6"}, "about": "A calculated cycle of thermal atomic layer deposition (ALD), in growth on one face of the film itself, so it says nothing of nucleation on another material. Its values are calculated, and use a measurement only where they say so. The precursor and the process may never have been tried, and volatility wasn't calculated. * marks an adsorbed species, (g) a gas and (s) a solid. Formulas show which atoms are joined, and no multiple bonds.", "caveat": "In rev-vdW-DF2's tests of this slab with Cl, CO and an adatom, a finer k-mesh than the energies' moved an energy of adsorption by up to 0.01 eV (0.5%), a wider cell (where the site was the same) by 0.01 eV (0.6%), and more held layers by 0.07 eV (3.3%), where the percentages are of those energies' mean size.", "series": ["Thermal ALD on Ru(0001) with CH3CH2OH, in which the metal's precursor changes", "Thermal ALD on Ru(0001) from Ru(chd)(CO)3, in which the co-reactant changes", "Thermal ALD from Ru(chd)(CO)3 and CH3CH2OH, in which the film or its face changes"], "conditions": "Ru(chd)(CO)3 at 10 Pa for 2 s, then CH3CH2OH at 100 Pa for 10 s, each followed by 5 s in vacuum.", "method": {"slab": "The slab was cut from the crystal at rev-vdW-DF2's lattice (a = 2.711, c = 4.276 Å), and is 6.4 Å thick, with its lowest 50% of atoms held.", "dft": "Plane-wave PAW DFT in our DFT code. Each adsorbed fragment and each step was calculated alone on a slab about 11 to 14 Å wide. Learned potentials proposed poses and paths, and rev-vdW-DF2 gave the structures and the adsorbates' harmonic vibrations. r²SCAN+rVV10, optB88-vdW and RPBE are single points on those. optB88-vdW is close kin to rev-vdW-DF2, so their agreement shows little. RPBE has no dispersion, and can leave a molecule unbound on those structures, which acts as a false barrier to its landing, so its kinetics means little for bulky precursors.", "network": "The steps were listed by rule: the loss of each ligand, the scissions of small fragments, chosen transfers of H and of ligands, and the ways to volatile products. A step outside that list may be faster. A metal complex or silane that any of our cycles doses is taken only in the pose in which it lands, even where a step makes it on the face. Some have a form that is lower by 0.2 to about 2 eV, so such a step can be far too slow. A larger ligand breaks down only by the one or two routes that a rough search with the learned potential PET-MAD found easiest, and takes H in one order. That choice matters: for one Ru precursor, adding other cycles' carbon fragments cut the growth 7 to 600 times, and the precursor's own deposition thousands of times.", "rates": "Harmonic transition-state theory, on the adsorbates' own modes less a saddle's lowest, with those under 50 cm⁻¹ raised to that, and ideal gases with their full entropy. There's no tunnelling, and equivalent paths count once. Diffusion and a molecule's landing in its adsorbed state are assumed to have no barrier. An atom joins or leaves a solid, with no barrier, as a bare adatom. On a flat face a lone one usually lies well above the solid, so the last ligand may leave more easily at a real step or island. A metal atom can also do so with one of the face's O, as at a kink, and in a further run with one halogen. Either can give etching, which may or may not be real. Where DFT's layers of a compound film's own elements, or of Al or Zn, gather into islands, atoms also pass straight between those and the solids, which can speed etching as well as growth, though a step's values are a lone adatom's. Other atoms first have to leave theirs.", "simulation": "Our own mean-field rate equations, with 15 sites a nm² and nothing fitted to measurements, ran from the clean face for up to 100 cycles. Residues can go on building up for thousands, so even a growth that isn't marked as still changing may later fall, or stop. By-products never return, one with a metal, Si or B but no C or H leaves no faster than its vapour pressure in that functional allows (where it isn't also a reactant, and the calculated solids and 100 Pa of O2 can make it up; RPBE's is often many powers of ten above the others', and can give false etching), and the face keeps its structure. In a cycle, residues stay on top and block the face, and a solid that their chemical potentials favour is only noted. The precursor was also run by itself, on the steps that all its cycles on this face share, and once more with its metal's carbides, nitrides, oxides and phosphides free to grow and one atomic layer of the film within reach. Any carbon of its own can also become graphite, with no barrier, in a third such run, and in no other. In those three its own O, and its N except on a nitride, are crowded as its other fragments are. No other solid has a surface of its own, so the model can miss the growth of an oxide that ends a real window. The cycles ended sooner only where they repeated exactly, or were very slow to integrate. Any others are marked as still changing if their deposit varied by over 5% plus 0.005 atoms a nm² in the last 30, unless they swing. A swing's mean can depend on the time steps. Bare foreign adatoms that are under 1e-20 a site name no solid, unless the face also holds islands of them, or bare carbon chains.", "crowding": "A fragment's binding weakens as in DFT's layers of it, or of one with the same two or more atoms other than H, and steeply beyond the densest, which a small cell can make too sharp for a large ligand. Any other, and NH3, is raised by the layer's spreading pressure times its van der Waals footprint, and if it's volatile by at most its binding. Any attraction in DFT's layers is left out, unless single atoms gather into islands. A gas with a calculated vapour pressure counts as volatile above 1e-4 Pa, a sharp switch that can itself start or stop the growth. Only this cycle's own layers lend their curves, so another cycle on this face may crowd the same fragment differently. A molecule that may lie on top of the layer takes almost no room, so one that evaporates slowly can pile up past a layer. A metal complex's saddle is raised as its reactants are, and any other by the mean of its two sides. There are no hydrogen bonds between unlike species, so NH3 and H2O are hindered too much. In 5678 of our rev-vdW-DF2 calculations of a fragment or a saddle in a layer of another, made after this rule was chosen, the mean rise was 0.52 eV, and 0.80 eV by this rule, whose mean error was 0.50 eV (77% of the rises' mean size). 40% of those layers were of O, CO, Cl or F, and 75% on pure metals. A full layer can jam, since a step's products need their whole size in it, which can give a false lack of growth. Growth can be very sensitive to those sizes: making one residue 7% smaller cut one cycle's a hundredfold, and giving fragments that differ only in H their own sizes, in place of one, moved some onsets by over 200 K, in several functionals alike. The model also assumes that H crowds only H, that bare metal atoms crowd only each other, that a co-reactant's own O, N, halogen, Si, B, Al or Zn species crowd only each other (but for O beside a halide or oxide precursor), and that all the rest crowd each other. In DFT's layers those groups do crowd each other. The assumption stands in for a real layer's defects and for reactions on top of it, so the groups' amounts can add up to more than a real face holds. One further run has a single group. Where a layer was calculated in two cells, and its lone fragment binds more strongly in the wider one than in the narrower, that gain is left out, as is any smaller repulsion."}, "checks_against_measurements": ["This model missed our pass mark against published processes (70% of each outcome right, and temperatures within 50 K, better than guessing their median and 75% in order). So did an earlier version, whose cases guided its changes. It ran at its own doses, on flat faces, and is fitted to no case, but wasn't built blind to any. Growth counted, self-limited or not, at any temperature that the paper tried, unless one foreign solid stayed favoured. The figures are rev-vdW-DF2's. Its new cases are too few for a pass. Of 6 processes that grew the metal, it grew it in 3, but all of those are just old cases with one more dose. In 6 that grew an oxide or a nitride, it grew no metal, but nothing else either. For 7 precursors, its temperatures of decomposition were a mean 219 K from the published ones (42% of the absolute temperature; +162 K with its sign), or 120 K (23%; +40 K) if their carbon can become graphite, against 85 K for guessing their median. Many of the published ones are only upper bounds, and one is disputed. On the old cases, which are no test of the changes, it grew the metal in 19 of the 24 that did (RPBE in 4, and rev-vdW-DF2 in 2 if every adsorbate crowds every other), and wrongly in 3 of the 11 that didn't. It was off by 78 K (16%; +58 K) in 18 lowest reported temperatures of growth, against 47 K for guessing, and by 267 K (50%; +255 K) in 8 of decomposition, or 126 K (24%; +37 K) with graphite, against 86 K. Temperatures outside 50 to 650 °C count as those ends, and without graphite 9 of the 15 precursors didn't decompose below 650 °C. Most of the processes that grew the metal burn the ligands of Ru, Rh or Ir, and none confirms the model's growth from a chloride, or of a silicide or an aluminide.", "Against the tabulated enthalpies of 26 whole reactions of 12 precursors (halides, carbonyls and RuO₄), for each molecule of precursor, the mean absolute error was 1.57 eV (47% of the mean size) in rev-vdW-DF2, 1.59 (47%) in r²SCAN+rVV10, 1.94 (57%) in optB88-vdW and 1.76 (52%) in RPBE. Every one was too far uphill in every method, so the methods' spread doesn't show this error. VASP repeated three of them in all but RPBE, and was a further 0.05 to 0.36 eV uphill (2% to 13% of the error). In rev-vdW-DF2, 93 differences between them of over 0.3 eV (5.1 on average) were 15% off, and 95% had the right sign. So rev-vdW-DF2 missed our pass mark (0.5 eV and 15%). For 3 that burn two precursors' ligands, the mean absolute error was 5.53 eV (8.9% of the mean size) in rev-vdW-DF2, 4.46 (7.1%) in r²SCAN+rVV10, 5.67 (9.1%) in optB88-vdW and 4.88 (7.8%) in RPBE. So rev-vdW-DF2 missed our pass mark (the same).", "Against 15 barriers of small molecules on Ru, Rh, Ir and NiAl, derived from measurements (three are those of functionals that match molecular beams, one of them RPBE), the mean absolute error was 0.41 eV (46% of the mean size) in rev-vdW-DF2, 0.50 (55%) in r²SCAN+rVV10, 0.35 (39%) in optB88-vdW and 0.16 (18%) in RPBE. On average rev-vdW-DF2 put the 7 from the gas 0.56 eV (77%) too low, the 5 splittings on the surface 0.29 eV (31%) too low and the 3 recombinations 0.28 eV (22%) too high. In rev-vdW-DF2, 29 differences between them of over 0.2 eV (0.87 on average) were 58% off, and 86% had the right sign. So rev-vdW-DF2 missed our pass mark (0.2 eV and 25%, with differences under 50% off and 85% right in sign). RPBE met it. Trends between faces are barely tested. No measured case had a halogen, a precursor or a large ligand, or was on Mo or a silicide.", "Against 9 binding energies of H, O and small molecules on Ru, Rh and Ir, derived from measurements, the mean absolute error was 0.33 eV (29% of the mean size) in rev-vdW-DF2, 0.49 (43%) in r²SCAN+rVV10, 0.33 (29%) in optB88-vdW and 0.29 (25%) in RPBE. In rev-vdW-DF2, all of them were too strong. RPBE's error is mostly that of NH₃ and two alkanes, which it binds too weakly or not at all. In rev-vdW-DF2, 7 differences between them of over 0.2 eV (0.61 on average) were 25% off, and 100% had the right sign. So rev-vdW-DF2 missed our pass mark (0.2 eV and 25%, with differences under 50% off and 85% right in sign). Trends between faces are barely tested. No measured case had a halogen, a precursor or a large ligand, or was on Mo or a compound."], "this_network": {"fragments": 81, "steps": {"with a saddle": 104, "with no saddle on their lowest proposed path": 3, "with an estimated top": 3}, "layers": 11}, "how_steps_are_given": "Each functional's list is the reaction energy and the barrier (electronic, in eV), and log10 of the rate constant per second at 200, 300 and 400 °C. All are for the bare face, and count from reactants that lie apart, so crowding changes them. A rate is the constant times each reactant's coverage, and a landing's is for one site at its dose's pressure. The bonds and the prefactor are rev-vdW-DF2's, and the prefactor goes with the electronic barrier at 300 °C. The lists of fastest steps rank only scissions, chosen transfers and desorption, and not additions or most other reverse steps, which may be faster.", "cycle": {"simulation": "rev-vdW-DF2's at 100 °C", "outcome": "unlimited growth, with solid C favoured", "its last cycle's balance for each Ru atom, to two figures, without traces but with side reactions, which an endless supply of gas can make huge": "Ru(chd)(CO)3(g) → Ru(s) + C6H6(g) + 3 CO(g) + H2(g)", "doubt": "For its gases to leave at 100 °C, the model's crowding has to weaken their binding: C6H6's by at least 1.2 eV. On a real face they may stay, or react in another way.", "route": "One closed route along that cycle's net flows, for one unit of Ru. Others run beside it, so its net reaction needn't be the balance. On balance this route takes up no CH3CH2OH.", "net": {"reaction": "Ru(chd)(CO)3(g) → Ru(s) + C6H6(g) + 3 CO(g) + H2(g)", "electronic energy, and free energy at 200, 300 and 400 °C with each gas at 1 bar, in eV": {"rev-vdW-DF2": [2.6, -0.44, -0.99, -1.54], "r²SCAN+rVV10": [2.89, -0.15, -0.7, -1.25], "optB88-vdW": [2.48, -0.57, -1.12, -1.66], "RPBE": [2.16, -0.88, -1.43, -1.98]}, "agreement": "The functionals agree on the sign at 300 °C, where they differ by up to 0.73 eV, or 69% of its mean size.", "by_other_methods": {"about": "Enthalpy at 298 K, partly from measurement. The gases and the solid's free atoms are in each method, in Gaussians, with rev-vdW-DF2's vibrations. The atoms condense by their elements' measured enthalpies of sublimation (CRC Handbook, 2000), and a compound forms from its elements in rev-vdW-DF2. It has no spin–orbit coupling, whose lowering of a heavy atom would put deposition further downhill. No rate or simulation uses it. Against the tabulated enthalpies of 12 reductions of gaseous halides and oxides by H₂, the mean absolute error was 0.46 eV (20% of the mean size) in ωB97M-V, 0.55 (23%) in ωB97M(2) and 0.35 (15%) in CCSD(T). So ωB97M-V missed our pass mark (0.5 eV and 15%). On the 26 reactions by which the slabs' methods were checked, the mean absolute error was 0.72 eV (21% of the mean size) in ωB97M-V, 0.85 (25%) in ωB97M(2) and 0.32 (9.4%) in CCSD(T). On the 3 that burn ligands, the mean absolute error was 1.68 eV (2.7% of the mean size) in ωB97M-V, 1.68 (2.7%) in ωB97M(2) and 0.32 (2.1%) in CCSD(T) (on the 1 that gave a value). No scored case had Rh or Ir.", "enthalpy_at_25_°C_eV": {"CCSD(T)": 1.58, "ωB97M-V": 1.03, "ωB97M(2)": 2.01}}}, "doses": [{"dose": "Ru(chd)(CO)3", "sum": "Ru(chd)(CO)3(g) → Ru(s) + C6H6(g) + 3 CO(g) + H2(g)", "steps": [{"step": "Ru(chd)(CO)3(g) → Ru(chd)(CO)3*", "rev-vdW-DF2": [-3.74, 0.0, 3.7, 3.7, 3.6], "r²SCAN+rVV10": [-4.39, 0.0, 3.7, 3.7, 3.6], "optB88-vdW": [-3.45, 0.0, 3.7, 3.7, 3.6], "RPBE": [-1.2, 0.0, 3.7, 3.7, 3.6]}, {"step": "Ru(chd)(CO)3* → Ru(cyclo[CH2CHCHCHCHCH])(CO)3* + H*", "rev-vdW-DF2": [-0.33, 0.54, 10.2, 10.9, 11.4], "r²SCAN+rVV10": [-0.39, 0.52, 10.5, 11.1, 11.6], "optB88-vdW": [-0.27, 0.59, 9.7, 10.5, 11.0], "RPBE": [0.07, 0.92, 6.2, 7.6, 8.6], "bonds_at_the_saddle": "C–H 1.42 Å", "log10_prefactor": 15.7}, {"step": "Ru(cyclo[CH2CHCHCHCHCH])(CO)3* → Ru(CO)3* + cyclo[CH2CHCHCHCHCH]*", "rev-vdW-DF2": [-1.02, 0.12, 12.1, 12.3, 12.5], "r²SCAN+rVV10": [-1.06, 0.16, 11.7, 12.0, 12.2], "optB88-vdW": [-1.04, 0.0, 13.0, 13.1, 13.1], "RPBE": [-1.02, 0.01, 13.0, 13.1, 13.1], "bonds_at_the_saddle": "Ru–C 2.49 Å", "log10_prefactor": 13.4}, {"step": "cyclo[CH2CHCHCHCHCH]* → C6H6* + H*", "rev-vdW-DF2": [-0.62, 0.47, 9.4, 10.1, 10.6], "r²SCAN+rVV10": [-0.7, 0.51, 9.0, 9.8, 10.3], "optB88-vdW": [-0.53, 0.53, 8.7, 9.5, 10.1], "RPBE": [-0.48, 0.55, 8.5, 9.4, 10.0], "bonds_at_the_saddle": "C–H 1.60 Å", "log10_prefactor": 14.2}, {"step": "C6H6* → C6H6(g)", "rev-vdW-DF2": [2.45, 2.45, -9.6, -5.1, -1.9], "r²SCAN+rVV10": [2.83, 2.83, -13.7, -8.5, -4.8], "optB88-vdW": [2.2, 2.2, -7.0, -2.9, -0.1], "RPBE": [0.64, 0.64, 9.6, 10.8, 11.6], "log10_prefactor": 16.4}, {"step": "Ru(CO)3* → Ru(CO)2* + CO*", "note": "Its top isn't a converged saddle, but is held where a learned potential's was.", "rev-vdW-DF2": [-0.11, 0.21, 11.0, 11.3, 11.6], "r²SCAN+rVV10": [-0.18, 0.24, 10.7, 11.1, 11.4], "optB88-vdW": [-0.08, 0.23, 10.8, 11.2, 11.5], "RPBE": [-0.05, 0.26, 10.4, 10.9, 11.2], "log10_prefactor": 13.2}, {"step": "Ru(CO)2* → Ru(CO)* + CO*", "rev-vdW-DF2": [0.18, 0.41, 9.1, 9.9, 10.5], "r²SCAN+rVV10": [0.25, 0.51, 8.0, 9.0, 9.7], "optB88-vdW": [0.07, 0.33, 10.0, 10.6, 11.1], "RPBE": [-0.23, 0.13, 12.1, 12.4, 12.6], "bonds_at_the_saddle": "Ru–O 3.27 Å", "log10_prefactor": 13.5}, {"step": "Ru(CO)* → Ru* + CO*", "rev-vdW-DF2": [-0.19, 0.27, 10.0, 10.5, 10.9], "r²SCAN+rVV10": [-0.21, 0.27, 9.9, 10.5, 10.8], "optB88-vdW": [-0.22, 0.26, 10.1, 10.5, 10.9], "RPBE": [-0.22, 0.31, 9.6, 10.2, 10.6], "bonds_at_the_saddle": "Ru–C 2.84 Å", "log10_prefactor": 12.9}, {"step": "CO* → CO(g)", "times": "3", "rev-vdW-DF2": [2.03, 2.03, -5.3, -1.7, 0.8], "r²SCAN+rVV10": [2.22, 2.22, -7.3, -3.4, -0.6], "optB88-vdW": [1.99, 1.99, -4.8, -1.3, 1.1], "RPBE": [1.65, 1.65, -1.2, 1.7, 3.7], "log10_prefactor": 16.2}, {"step": "2 H* → H2*, with no saddle by assumption", "note": "Many starts of H2* fell apart as they relaxed on the learned potential PET-MAD, so the simulation lets it split and rejoin with no saddle, beside any path that has one. DFT didn't test that.", "reaction_energy_eV": {"rev-vdW-DF2": 0.71, "r²SCAN+rVV10": 0.77, "optB88-vdW": 0.67, "RPBE": 0.66}}, {"step": "H2* → H2(g)", "rev-vdW-DF2": [0.52, 0.52, 9.1, 9.9, 10.5], "r²SCAN+rVV10": [0.69, 0.69, 7.3, 8.5, 9.3], "optB88-vdW": [0.44, 0.44, 9.9, 10.6, 11.1], "RPBE": [0.28, 0.28, 11.6, 12.0, 12.3], "log10_prefactor": 14.5}, {"step": "Ru* → Ru(s)", "reaction_energy_eV": {"rev-vdW-DF2": -1.34, "r²SCAN+rVV10": -1.37, "optB88-vdW": -1.26, "RPBE": -1.24}}]}]}, "competing_reactions": {"fastest_steps_of_each_reactant_and_ligand": {"Ru(chd)(CO)3*": [{"step": "Ru(chd)(CO)3* → Ru(chd)(CO)2* + CO*", "rev-vdW-DF2": [-0.52, 0.2, 11.0, 11.4, 11.7], "r²SCAN+rVV10": [-0.49, 0.23, 10.7, 11.2, 11.5], "optB88-vdW": [-0.64, 0.11, 12.0, 12.2, 12.4], "RPBE": [-0.77, 0.14, 11.6, 11.9, 12.1], "bonds_at_the_saddle": "Ru–C 2.72 Å", "log10_prefactor": 13.2}, {"step": "Ru(chd)(CO)3* → Ru(cyclo[CH2CHCHCHCHCH])(CO)3* + H*", "values": "as above"}, {"step": "Ru(chd)(CO)3* → Ru(CO)3* + chd*", "note": "Its top isn't a converged saddle, but is held where a learned potential's was.", "rev-vdW-DF2": [-0.57, 1.55, -2.1, 0.7, 2.6], "r²SCAN+rVV10": [-0.62, 1.54, -2.0, 0.8, 2.7], "optB88-vdW": [-0.6, 1.49, -1.4, 1.2, 3.1], "RPBE": [-0.31, 1.98, -6.7, -3.1, -0.6], "log10_prefactor": 14.3}, {"step": "Ru(chd)(CO)3* → Ru(chd)(CO)3(g)", "rev-vdW-DF2": [3.74, 3.74, -19.1, -12.2, -7.3], "r²SCAN+rVV10": [4.39, 4.39, -26.0, -17.9, -12.2], "optB88-vdW": [3.45, 3.45, -16.0, -9.6, -5.2], "RPBE": [1.2, 1.2, 8.0, 10.2, 11.7], "log10_prefactor": 20.7}], "CH3CH2OH*": [{"step": "CH3CH2OH* → CH3CH2OH(g)", "rev-vdW-DF2": [0.83, 0.83, 8.0, 9.4, 10.3], "r²SCAN+rVV10": [1.02, 1.02, 6.0, 7.8, 9.0], "optB88-vdW": [0.88, 0.88, 7.5, 9.0, 10.0], "RPBE": [0.03, 0.03, 13.0, 13.1, 13.1], "log10_prefactor": 16.7}, {"step": "CH3CH2OH* → CH3CH2O* + H*", "rev-vdW-DF2": [-0.75, 0.72, 7.4, 8.4, 9.0], "r²SCAN+rVV10": [-0.83, 0.77, 6.9, 7.9, 8.6], "optB88-vdW": [-0.7, 0.77, 6.9, 7.9, 8.6], "RPBE": [-0.54, 0.85, 6.0, 7.1, 8.0], "bonds_at_the_saddle": "O–H 1.43 Å", "log10_prefactor": 14.7}, {"step": "CH3CH2OH* → CH2CH2OH* + H*", "rev-vdW-DF2": [-0.26, 0.59, 7.1, 7.9, 8.5], "r²SCAN+rVV10": [-0.38, 0.56, 7.4, 8.2, 8.7], "optB88-vdW": [-0.11, 0.7, 5.9, 6.9, 7.7], "RPBE": [0.13, 0.87, 4.1, 5.5, 6.4], "bonds_at_the_saddle": "C–H 1.52 Å", "log10_prefactor": 13.1}], "chd*": [{"step": "chd* → cyclo[CH2CHCHCHCHCH]* + H*", "rev-vdW-DF2": [-0.78, 0.02, 13.0, 13.1, 13.1], "r²SCAN+rVV10": [-0.83, 0.02, 13.0, 13.1, 13.1], "optB88-vdW": [-0.72, 0.09, 13.0, 13.1, 13.1], "RPBE": [-0.64, 0.1, 12.9, 12.9, 13.0], "bonds_at_the_saddle": "C–H 1.39 Å", "log10_prefactor": 13.2}, {"step": "chd* → chd(g)", "rev-vdW-DF2": [2.48, 2.48, -8.4, -3.8, -0.6], "r²SCAN+rVV10": [2.89, 2.89, -12.8, -7.4, -3.7], "optB88-vdW": [2.29, 2.29, -6.4, -2.1, 0.8], "RPBE": [0.72, 0.72, 10.3, 11.7, 12.6], "log10_prefactor": 18.0}], "CO*": [{"step": "CO* → CO(g)", "values": "as above"}, {"step": "CO* → C* + O*", "rev-vdW-DF2": [-0.25, 2.03, -8.7, -5.1, -2.5], "r²SCAN+rVV10": [-0.44, 2.07, -9.1, -5.4, -2.8], "optB88-vdW": [-0.18, 2.13, -9.8, -5.9, -3.2], "RPBE": [0.21, 2.42, -12.9, -8.5, -5.4], "bonds_at_the_saddle": "C–O 1.77 Å", "log10_prefactor": 12.8}]}, "the_precursor_alone": {"about": "One dose and purge of the precursor on the clean face at 400 °C, in rev-vdW-DF2's simulation.", "gases_given_off_less_taken_up_per_nm2": {"CO(g)": 370000, "H2(g)": 120000, "Ru(chd)(CO)3(g)": -120000, "C6H6(g)": 120000, "chd(g)": 2.4}, "left_on_each_nm2": {"CCHC*": 0.75, "C2*": 0.13}, "one_of_its_routes": "Ru(chd)(CO)3(g) → Ru(s) + C6H6(g) + 3 CO(g) + H2(g)", "steps": [{"step": "Ru(chd)(CO)3(g) → Ru(chd)(CO)3*", "values": "as above"}, {"step": "Ru(chd)(CO)3* → Ru(cyclo[CH2CHCHCHCHCH])(CO)3* + H*", "values": "as above"}, {"step": "Ru(cyclo[CH2CHCHCHCHCH])(CO)3* → Ru(CO)3* + cyclo[CH2CHCHCHCHCH]*", "values": "as above"}, {"step": "cyclo[CH2CHCHCHCHCH]* → C6H6* + H*", "values": "as above"}, {"step": "C6H6* → C6H6(g)", "values": "as above"}, {"step": "Ru(CO)3* → Ru(CO)2* + CO*", "values": "as above"}, {"step": "Ru(CO)2* → Ru(CO)* + CO*", "values": "as above"}, {"step": "Ru(CO)* → Ru* + CO*", "values": "as above"}, {"step": "CO* → CO(g)", "times": "3", "values": "as above"}, {"step": "2 H* → H2*", "rev-vdW-DF2": [0.71, 0.75, 5.9, 7.5, 8.5], "r²SCAN+rVV10": [0.77, 0.79, 5.4, 7.0, 8.2], "optB88-vdW": [0.67, 0.72, 6.4, 7.9, 8.9], "RPBE": [0.66, 0.7, 6.5, 7.9, 9.0], "bonds_at_the_saddle": "H–H 1.18 Å", "log10_prefactor": 14.1}, {"step": "H2* → H2(g)", "values": "as above"}, {"step": "Ru* → Ru(s)", "values": "as above"}]}, "by_thermodynamics": {"about": "Each reactant's most favourable overall reaction by itself or with the film, whatever its rate, among the calculated solids and this network's gases, by rev-vdW-DF2's free energy at 300 °C.", "Ru(chd)(CO)3": {"reaction": "Ru(chd)(CO)3(g) → Ru(s) + 11/2 C(s) + 3/2 CO2(g) + 2 CH4(g)", "electronic energy, and free energy at 200, 300 and 400 °C with each gas at 1 bar, in eV": {"rev-vdW-DF2": [-3.62, -4.99, -5.26, -5.51], "r²SCAN+rVV10": [-3.72, -5.1, -5.36, -5.61], "optB88-vdW": [-3.59, -4.96, -5.23, -5.48], "RPBE": [-2.92, -4.29, -4.55, -4.81]}, "agreement": "The functionals agree on the sign at 300 °C, where they differ by up to 0.81 eV, or 16% of its mean size."}, "CH3CH2OH": {"reaction": "CH3CH2OH(g) → 1/2 CO2(g) + 3/2 CH4(g)", "electronic energy, and free energy at 200, 300 and 400 °C with each gas at 1 bar, in eV": {"rev-vdW-DF2": [-0.68, -1.36, -1.48, -1.6], "r²SCAN+rVV10": [-0.68, -1.36, -1.48, -1.6], "optB88-vdW": [-0.71, -1.4, -1.52, -1.63], "RPBE": [-0.92, -1.61, -1.72, -1.84]}, "agreement": "The functionals agree on the sign at 300 °C, where they differ by up to 0.24 eV, or 15% of its mean size."}}, "decomposition_in_the_gas": {"method": "Single points in Gaussian bases in our DFT code, on PBE0-D3(BJ) structures, for the single steps that a search with the learned potential OrbMol-v2 found likeliest. Saddles have transition-state theory's rates, and bonds that break without one a ceiling, from rejoining at every collision. The rates are for 10 Pa of the vapour in 100 Pa of N2, and are forward ones alone, so less is lost where the products rejoin. Surfaces, chains and routes of several steps aren't counted, and can be far faster. Against 5 measured rates of silanes' and aluminium alkyls' eliminations at high pressure, the rates were off by a mean factor of 18.1 in ωB97M-V, 19.8 in PBE0-D3(BJ) and 86.0 in r²SCAN-D4. As free-energy barriers, in ωB97M-V, 8 differences between them of over 0.2 eV (0.68 on average) were 29% off, and 100% had the right sign. So ωB97M-V missed our pass mark (tenfold, with differences under 50% off and 85% right in sign). No transition metal's rate was checked, nor the slowing at low pressure. These rates aren't in the simulation.", "Ru(chd)(CO)3": {"fastest_at_400_°C": "Ru(chd)(CO)3 → Ru(chd)(CO)2 + CO", "doubts": ["A cyclic diene can pass its hydrogens to the metal and on to another ligand, or lose them as H2, in several steps, which the total lacks."], "log10 of a ceiling on the calculated channels' forward rate per second at 200, 300 and 400 °C": {"ωB97M-V": [0.9, 4.0, 5.7], "PBE0-D3(BJ)": [-1.1, 2.3, 4.6], "r²SCAN-D4": [-1.6, 1.9, 4.3], "ωB97M(2)": [-0.6, 2.7, 4.9], "CCSD(T)": [0.6, 3.7, 5.6]}}, "CH3CH2OH": {"fastest_at_400_°C": "CH3CH2OH → C2H4 + H2O", "log10 of the calculated channels' forward rate per second at 200, 300 and 400 °C": {"ωB97M-V": [-16.4, -11.2, -7.5], "PBE0-D3(BJ)": [-16.1, -10.9, -7.2], "r²SCAN-D4": [-14.7, -9.7, -6.2], "ωB97M(2)": [-16.9, -11.6, -7.8], "CCSD(T)": [-17.1, -11.8, -7.9]}}}}, "simulated_growth": {"about": "Simulated every 25 °C. Growth is the metal's atoms a nm² in the last cycle, and counts from 0.15. It's unlimited, as in chemical vapour deposition, if it's over 30 or if a dose of the precursor by itself still deposits over a quarter as much after 200 to 1,900 s of it, on the shared steps, which lack any traps or routes that this cycle's add. That deposit may then still be changing, by tenfold or more. What one reactant deposits otherwise is named at about that share, and etching is a net loss of the metal. Such rates assume an endless supply of gas. Self-limited growth needn't be saturated, since the cycle may clear the residues that stop a reactant by itself. A window is where growth is self-limited, the metal's share of the deposit is within 9 at.% of the film's, the precursor doesn't go on depositing with its residues, and no foreign solid is named. One is named only if it's favoured at the end of every dose (in unlimited growth, of the precursor's), among the elements and the incomplete set of compounds, nearly all binary, that were calculated. The face also has to hold over one atom a nm² of each of its foreign elements, even if only in whole ligands, so a solid may be favoured within a window too. Of several, the one that gains most for each of its atoms is named, though another may be more stable. Where the cycles swing, and no solid passes that test in all of them, one that passes it in over half of them is named. All four functionals put every checked deposition from a halide, a carbonyl or RuO4 too far uphill, by about half of its enthalpy's mean size, so a lack of growth, or etching, may be false even where they agree.", "doubt": "The precursor's carbon has no sink in the model's main runs, so any that stays shuts the face, and limits the growth by assumption. A lack of deposition by the precursor alone, or a window's upper end, is therefore no sign that it's stable. In the other limit, if its carbon can also become graphite with no barrier, which may be too easy, the precursor alone first goes on depositing at 100 °C in rev-vdW-DF2. Only bare C atoms and chains become graphite, so any other fragments can jam the face, and delay that by over 100 K. ", "rev-vdW-DF2": {"outcomes": {"50 to 75 °C": "no growth of Ru, with solid C favoured", "100 to 300 °C": "unlimited growth, with solid C favoured", "325 °C": "no growth of Ru, with solid C favoured", "350 to 425 °C": "unlimited growth, with solid C favoured", "450 °C": "no growth of Ru, with solid C favoured", "475 to 525 °C": "unlimited growth, with solid C favoured", "550 to 600 °C": "unlimited growth, with solid C favoured; the precursor by itself deposits more if its residues can form RuC (which is unstable to its elements at 300 °C, and so stands for an impure film)", "625 °C": "no growth of Ru, with solid C favoured; the precursor by itself deposits more if its residues can form RuC (which is unstable to its elements at 300 °C, and so stands for an impure film)", "650 °C": "unlimited growth, with solid C favoured; the precursor by itself deposits more if its residues can form RuC (which is unstable to its elements at 300 °C, and so stands for an impure film)"}, "°C": [100, 200, 250, 300, 350, 400], "Ru in a cycle": [0.82, 10, 3.8, 23, 18, 750, 20000], "Ru from the precursor alone, with no sink for its carbon": [0.81, 42, 960, 100000], "Ru from the precursor alone, if its residues can form solids, and its carbon graphite, with no barrier": [0.81, 42, 960, 11000, 76000, 130000, 120000], "earlier_cycles_that_did_grow_where_the_last_doesn't,_if_ten_or_more": {"325 °C": 90}, "where_the_layer_swings_from_cycle_to_cycle_so_that_the_last_ones'_mean_is_given": "475 to 600 °C", "C left in broken ligands by its first dose": [0, 0, 0, 0.075, 0.91, 4.7, 11], "at_75_°C_where_the_cycles_give_no_growth": {"left_on_each_nm2": {"CO*": 11, "H*": 3.9, "CCO*": 0.3, "CH*": 0.23}, "most_limiting_step": "CO* → CO(g), in the dose and purge of Ru(chd)(CO)3. Its barrier on the bare face is 2.03 eV. Made ten times faster both ways, it raises the growth a few cycles later from 0.076 to 0.44, the most of 9 tried that pile up no residue. Over the last 20 of 200 more cycles the mean growth is 0.41 with that haste, and 0.076 without."}}, "r²SCAN+rVV10": {"outcomes": {"50 to 100 °C": "no growth of Ru, with solid C favoured", "125 to 325 °C": "unlimited growth, with solid C favoured", "350 to 375 °C": "no growth of Ru, with solid C favoured", "400 to 550 °C": "unlimited growth, with solid C favoured", "575 to 650 °C": "unlimited growth, with solid C favoured; the precursor by itself deposits more if its residues can form RuC (which is unstable to its elements at 300 °C, and so stands for an impure film)"}, "°C": [100, 200, 250, 300, 350, 400], "Ru in a cycle": [0.12, 3.2, 1.0, 7.9, 12, 0, 4200], "Ru from the precursor alone, with no sink for its carbon": [0.19, 6.9, 190, 2700, 5500, 12000, 57000], "Ru from the precursor alone, if its residues can form solids, and its carbon graphite, with no barrier": [0.19, 6.9, 190, 2800, 25000, 120000, 120000], "earlier_cycles_that_did_grow_where_the_last_doesn't,_if_ten_or_more": {"350 °C": 51, "375 °C": 57}, "where_the_layer_swings_from_cycle_to_cycle_so_that_the_last_ones'_mean_is_given": "500 to 650 °C", "C left in broken ligands by its first dose": [0, 0, 0, 0.014, 0.17, 1.1, 3.9], "at_100_°C_where_the_cycles_give_no_growth": {"left_on_each_nm2": {"CO*": 7.6, "H*": 5.9, "CH*": 2.0, "CCO*": 1.1}, "most_limiting_step": "CO* → CO(g), in the dose and purge of Ru(chd)(CO)3. Its barrier on the bare face is 2.22 eV. Made ten times faster both ways, it raises the growth a few cycles later from 0.12 to 0.53, the most of 7 tried that pile up no residue. Over the last 20 of 200 more cycles the mean growth is 0.23 with that haste, and 0.11 without."}}, "optB88-vdW": {"outcomes": {"50 °C": "no growth of Ru, with solid C favoured", "75 to 400 °C": "unlimited growth, with solid C favoured", "425 °C": "no growth of Ru, with solid C favoured", "450 to 550 °C": "unlimited growth, with solid C favoured", "575 to 600 °C": "unlimited growth, with solid C favoured; the precursor by itself deposits more if its residues can form RuC (which is unstable to its elements at 300 °C, and so stands for an impure film)", "625 to 650 °C": "unlimited growth, with solid C favoured"}, "°C": [100, 200, 250, 300, 350, 400], "Ru in a cycle": [2.4, 20, 6.8, 39, 45, 1300, 17000], "Ru from the precursor alone, with no sink for its carbon": [2.4, 100, 1900, 18000], "Ru from the precursor alone, if its residues can form solids, and its carbon graphite, with no barrier": [2.4, 100, 1900, 19000, 89000, 130000, 120000], "still_changing_in_the_last_cycle": "125 to 350 °C", "where_the_layer_swings_from_cycle_to_cycle_so_that_the_last_ones'_mean_is_given": "450 to 550 °C", "C left in broken ligands by its first dose": [0, 0, 0, 6.3, 15], "at_50_°C_where_the_cycles_give_no_growth": {"left_on_each_nm2": {"CO*": 12, "H*": 1.3, "CH*": 0.12, "CCO*": 0.1}, "most_limiting_step": "CO* → CO(g), in the dose and purge of Ru(chd)(CO)3. Its barrier on the bare face is 1.99 eV. Made ten times faster both ways, it raises the growth a few cycles later from 0.019 to 0.12, the most of 8 tried that pile up no residue. Over the last 20 of 200 more cycles the mean growth is 0.12 with that haste, and 0.019 without."}}, "RPBE": {"°C": [100, 200, 250, 300, 350, 400], "Ru in a cycle": [900, 2800, 4400, 780], "Ru from the precursor alone, with no sink for its carbon": [900, 2700, 450, 110], "Ru from the precursor alone, if its residues can form solids, and its carbon graphite, with no barrier": [900, 2900, 7600, 12000], "still_changing_in_the_last_cycle": "350 to 650 °C", "C left in broken ligands by its first dose": [0, 0, 0, 0, 0.017, 0.49], "at_75_°C_where_the_cycles_give_no_growth": {"most_limiting_step": "CO* → CO(g), in the dose and purge of Ru(chd)(CO)3. Its barrier on the bare face is 1.65 eV. Made ten times faster both ways, it raises the growth a few cycles later from 0.11 to 0.47, the most of 8 tried that pile up no residue. Over the last 20 of 200 more cycles the mean growth is 0.49 with that haste, and 0.11 without."}}, "rev-vdW-DF2, if every adsorbate crowds every other": {"50 to 75 °C": "no growth of Ru, with solid C favoured", "100 to 450 °C": "unlimited growth, with solid C favoured", "475 °C": "no growth of Ru, with solid C favoured", "500 to 575 °C": "unlimited growth, with solid C favoured", "600 °C": "unlimited growth, with solid C favoured; the precursor by itself deposits more if its residues can form RuC (which is unstable to its elements at 300 °C, and so stands for an impure film)", "625 to 650 °C": "unlimited growth, with solid C favoured"}}, "one_simulated_cycle": {"about": "Cycle 100 of rev-vdW-DF2's simulation at 100 °C, on each nm². Only the largest amounts are given.", "doses": [{"dose": "Ru(chd)(CO)3", "gases_given_off_less_taken_up": {"CO(g)": 2.5, "Ru(chd)(CO)3(g)": -0.82, "C6H6(g)": 0.82, "H2(g)": 0.46}, "left_after_its_purge": {"CO*": 11, "H*": 3.6, "CCO*": 0.45, "CH*": 0.23, "O*": 0.13}}, {"dose": "CH3CH2OH", "gases_given_off_less_taken_up": {"H2(g)": 0.38, "CH3CH2OH(g)": -0.01, "CH3CHO(g)": 0.0076}, "left_after_its_purge": {"CO*": 11, "H*": 2.9, "CCO*": 0.45, "CH*": 0.23, "O*": 0.13}}]}, "simulated_window_up_to_400_°C": {"rev-vdW-DF2": "none", "r²SCAN+rVV10": "none", "optB88-vdW": "none", "RPBE": "none", "agreement": "No functional has one.", "rev-vdW-DF2, if every adsorbate crowds every other": "none"}}